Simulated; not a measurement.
{"formula": "V4Cr2Al3C3", "space_group": "C2/c", "property": "orbital make-up of the electronic states", "method": {"name": "r²SCAN, with Löwdin's projections of the states", "program": "our DFT code", "known_error": "In our tests on 61 crystals, our DFT code and VASP agreed within 0.05 eV on a centre and 1 point on a share nine times in ten, but another choice of orbitals often changes a share by 10 to 60% of itself, and typically moves a centre by 0.1 eV, or by 0.3 for an early metal's d and 0.7 for a metal's p."}, "notes": ["Our DFT code projects the states on free atoms' orbitals, made orthogonal by Löwdin's method, and our own script averages over energy, so counts and shares are approximate.", "A shell's centre is the mean energy of the middle 80% of its filled states, over all its element's atoms, and its marks are the means around their 10% and 90% points. Its count includes its share of the bonds, so a formally empty shell has one too.", "Energies are from the Fermi level, and states are counted down to −17 eV. A shell may have gaps between its marks, so its centre is a mean and needn't be a level. Weight in a distant band can pull a mark far out, and the centre too.", "Densities of states are of both spins, and are converged to about 5%, except beside narrow peaks and in dips. Those at the Fermi level are averaged over about 0.1 eV, so beside a steep edge they take in its tail.", "The rest of the states lies in shells that aren't named, such as most elements' outer s, or in no orbital, as between the atoms. Most metals' empty p shells aren't projected on, so their neighbours' counts and shares take in part of that weight.", "The remaining notes are on the crystal's structure and ground state.", "r²SCAN puts the magnetic metals Cr, Fe and Co too low in energy beside many of their compounds, so one that has been made can seem unstable, most of all where that element is among its competing phases.", "r²SCAN can give a metal moments that are too large, or that the real one lacks, and can choose the wrong order."], "structure": {"cell": {"a": 8.657, "b": 4.993, "c": 13.28, "beta": 102.57}, "sites": [["V", "8f", 0.1119, 0.0851, 0.0856], ["V", "8f", 0.2219, 0.0829, 0.4143], ["Cr", "8f", 0.0539, 0.4171, 0.9147], ["Al", "4e", 0, 0.9085, 0.25], ["Al", "8f", 0.1619, 0.4221, 0.25], ["C", "4c", 0.25, 0.25, 0], ["C", "8f", 0.0836, 0.2493, 0.5001]], "relaxed_in": "r²SCAN", "starting_structure": "a calculated one from the Open Quantum Materials Database"}, "values": {"filled_shells": {"V 3d": {"electrons_per_atom": 3.9, "centre_eV": -2.64, "lower_mark_eV": -6.5, "upper_mark_eV": -0.4}, "Cr 3d": {"electrons_per_atom": 5.1, "centre_eV": -2.55, "lower_mark_eV": -6.1, "upper_mark_eV": -0.5}, "Al 3p": {"electrons_per_atom": 2.3, "centre_eV": -3.53, "lower_mark_eV": -7.5, "upper_mark_eV": -1.4}, "C 2p": {"electrons_per_atom": 3.2, "centre_eV": -4.72, "lower_mark_eV": -6.4, "upper_mark_eV": -3.1}}, "states_at_the_fermi_level_per_eV_per_atom": 0.44, "mean_states_per_eV_per_atom_in_ranges_from_the_fermi_level": {"−1.5 to 0 eV": 0.5, "−0.3 to 0 eV": 0.51, "0 to 0.3 eV": 0.5, "0 to 1.5 eV": 0.75}, "shares_at_the_fermi_level_percent": {"V 3d": 58, "Cr 3d": 31, "Al 3p": 5, "C 2p": 3, "the rest": 3}, "states_at_the_fermi_level_per_eV_per_atom_of_its_element": {"V 3d": 0.78, "Cr 3d": 0.82, "Al 3p": 0.093, "C 2p": 0.049}}, "ground_state": {"method": "r²SCAN", "program": "our DFT code", "energy_above_hull_meV_per_atom": 58, "magnetic_order": "antiferromagnetic"}, "notes_on_the_results": {"notes": ["Within 1.5 eV of the Fermi level the density of states, per eV and atom and averaged over about 0.1 eV, is highest (1.02) at +1.35 eV. Within 1.5 eV of the Fermi level it is lowest (0.40) at −1.35 eV."]}, "run_times": {"this_property": ["Our DFT code, r²SCAN single point with density of states (48 atoms, 84 k-points, 560-point k-mesh for the density of states, spin-polarised): 11 min on 16 vCPUs (AMD EPYC)."]}}